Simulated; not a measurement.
{"series": "Crystals of M(C10H9)(allyl)(CO)2 (C10H9 is Cc1cc2cccc[c-]2c1; allyl is C=C[CH2-])", "what_changes": "the metal M, or the crystal's form", "about": "These values are gathered from the members' own records, and the series may have further members that aren't given here. A pair of members is compared in the methods that have both. The methods disagree on it if two put it in opposite orders, each by more than any stated margin, and it's otherwise too close to tell if one is within that margin. Signs are counted likewise. A percentage is null where the mean size is within the margin. Agreement between methods doesn't show that they're right.", "quantities": [{"quantity": "the static energy of sublimation, in kJ/mol", "methods_and_checks": ["Plane-wave PAW DFT in VASP 6.6.1, at 520 eV, without spin–orbit coupling. rev-vdW-DF2 relaxed the crystal, with its cell and in its starting symmetry unless a mode at Γ proved clearly unstable, and the free molecule. r²SCAN-D4, r²SCAN+rVV10 and, in all but the dearest crystals, PBE0-D4 are single points on those structures. The compound is taken to stay this crystal and to evaporate whole: melting, other crystal forms, the loss of a ligand and decomposition weren't calculated, so a value doesn't show that it can be sublimed. In a check against measurements, rev-vdW-DF2 met our marks for enthalpies and temperatures, but missed our mark for changes between like compounds. They're mostly halides, carbonyls, cyclopentadienyls and β-diketonates, with no amide or alkoxide. Some vibrations, single points and gases' shapes were redone after its first scores. On 69 measured crystals the enthalpy's mean error was 13% in rev-vdW-DF2, 13% in r²SCAN-D4, 19% in r²SCAN+rVV10 and 11% in PBE0-D4, with biases of +8%, +3%, +17% and +3%. Part of that is the measurements', as two of one compound differ by 13% on average, in the 39 that have several. In rev-vdW-DF2 the change between 92 like pairs was off by 14 kJ/mol (81% of its mean size), with the right sign in 40 of the 53 changes of 10 kJ/mol or more. On 29, the kelvins at which a measured pressure is reached were off by 8%, 12%, 8% and 12%, in that order of methods, and the pressures by a mean 1.0, 1.6, 1.0 and 1.7 powers of ten. For the 16 metal-organics, hypothetical packings included, log10 of the calculated pressure over the measured one averaged +1.2, +1.9, +0.1 and +2.4, and 9 M(acac)3's entropies of sublimation were 12 to 20% too high, which r²SCAN+rVV10's high enthalpies offset. Hypothetical packings were off by 24% in 25 enthalpies and 15% in 6 temperatures, in rev-vdW-DF2. The worst temperature, ZrBr4's, was off by -44%."], "members": [{"member": "Mo(C10H9)(allyl)(CO)2 in P2_1/c, COD 4089500", "rev-vdW-DF2": 111.9, "r²SCAN-D4": 103.8, "r²SCAN+rVV10": 118.1, "PBE0-D4": 102.0}, {"member": "W(C10H9)(allyl)(CO)2 in P2_1/c, hypothetical, packed as its analogue in COD 4089500", "rev-vdW-DF2": 115.1, "r²SCAN-D4": 107.4, "r²SCAN+rVV10": 121.6, "PBE0-D4": 107.5}], "agreement": {"margin": 2.0, "all methods": {"on_each_member's_sign": {"agree": 2, "disagree": 0}, "on_each_pair's_order": {"agree": 1, "disagree": 0}}, "r²SCAN-D4 against rev-vdW-DF2": {"on_each_member's_sign": {"agree": 2, "disagree": 0}, "on_each_pair's_order": {"agree": 1, "disagree": 0}, "mean_difference": -7.9, "mean_absolute_difference_as_percent_of_the_mean_size": 7.0, "mean_absolute_difference_in_changes_between_members_as_percent_of_their_mean_size": 12.5}, "r²SCAN+rVV10 against rev-vdW-DF2": {"on_each_member's_sign": {"agree": 2, "disagree": 0}, "on_each_pair's_order": {"agree": 1, "disagree": 0}, "mean_difference": 6.35, "mean_absolute_difference_as_percent_of_the_mean_size": 5.6, "mean_absolute_difference_in_changes_between_members_as_percent_of_their_mean_size": 9.4}, "PBE0-D4 against rev-vdW-DF2": {"on_each_member's_sign": {"agree": 2, "disagree": 0}, "on_each_pair's_order": {"agree": 1, "disagree": 0}, "mean_difference": -8.75, "mean_absolute_difference_as_percent_of_the_mean_size": 7.7, "mean_absolute_difference_in_changes_between_members_as_percent_of_their_mean_size": 71.9}}}]}